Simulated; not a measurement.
{"formula": "Cs3Te2OF10", "space_group": "I4/mmm", "property": "effective masses", "method": {"name": "r²SCAN without spin–orbit coupling or phonons, as the bare bands' conductivity masses, averaged over each edge's carriers at 300 K", "program": "The DFT code and BoltzTraP2 26.3.1"}, "notes": ["A carrier's mass is the harmonic mean over directions.", "The distance to the next band is the least at one k-point, among the states within 0.1 eV of the edge.", "The masses are averaged over magnetic domains.", "The moments are held in their order, which a real crystal may have lost at 300 K. Another order, even of nearly the same energy, can halve or double a heavy mass.", "The remaining notes are on the crystal's structure and ground state.", "r²SCAN can choose the wrong magnetic order, or give one to a crystal that really has none."], "caution": "Some of these results are doubtful; see the notes after them.", "values": {"electron_mass_mₑ": 10, "electron_masses_by_direction_mₑ": {"in the ab plane": 21, "along c": 4.9}, "electron_density_of_states_mass_mₑ": 6.2, "effective_density_of_conduction_states_at_300_K_per_cm3": 3.9e+20, "distance_to_the_next_conduction_band_of_its_spin_eV": 3.48, "hole_mass_mₑ": 7.7, "hole_masses_by_direction_mₑ": {"in the ab plane": 24, "along c": 3.2}, "hole_density_of_states_mass_mₑ": 7.0, "effective_density_of_valence_states_at_300_K_per_cm3": 4.7e+20, "distance_to_the_next_valence_band_of_its_spin_eV": 1.13}, "structure": {"cell": {"a": 6.275, "c": 18.148}, "sites": [["Cs", "2a", 0, 0, 0], ["Cs", "4d", 0, 0.5, 0.25], ["Te", "4e", 0, 0, 0.3894], ["O", "2b", 0, 0, 0.5], ["F", "4e", 0, 0, 0.2768], ["F", "16m", 0.228, 0.228, 0.3768]], "relaxed_in": "r²SCAN", "starting_structure": "a calculated one, made by putting other elements into a structure from the Materials Project or the Crystallography Open Database and relaxing it with the learned potential PET-OMat"}, "ground_state": {"method": "r²SCAN", "program": "dft", "energy_above_hull_meV_per_atom": 87, "magnetic_order": "antiferromagnetic"}, "notes_on_the_results": {"notes": ["The gap of these bands, 0.44 eV, is well under HSE06's, 1.11, so their edges may be other states than the real ones, or have other shapes.", "The magnetic cell is twice as large as the crystal's primitive cell. That folds the bands, so the next band can be the same one, brought from another wavevector.", "The remaining notes are on the crystal's structure and ground state.", "In r²SCAN, a gap as narrow as this crystal's is often half the real one, or less.", "By the formula's charges, its Te has a partly filled s shell, so in the real crystal those ions may split into two valences, and have no moments. In our tests the lowest forms of BaBiO₃, SrBiO₃ and BiO₂ had two Bi sites and no moments."], "on_the_method": {"known_error": "We have no test on magnets or on bands as narrow as its electrons' and holes', whose masses depend strongly on the functional, and whose real carriers often hop as small polarons."}}, "run_times": {"this_property": ["r²SCAN single point with band energies, 4 runs (32 atoms, 64 k-points, spin-polarised): from 49 s (bands at 24 k-points) to 6.5 min (bands at 320 k-points) on 16 vCPUs, summing to 13 min.", "BoltzTraP2, band interpolation and Boltzmann transport (32 atoms, 4 bands, 133 irreducible k-points): 2 s on 4 vCPUs (AMD EPYC).", "Together these used 3.5 vCPU-hours."]}}